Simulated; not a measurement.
{"formula": "ZrPt3Al2", "space_group": "P6_3/mmc", "property": "surface energy and work function", "of": {"face": "(0 0 0 1)", "termination": "half a plane of Pt, with Al at 0.95 Å beneath it as cut"}, "method": {"name": "r²SCAN on a slab", "program": "dft", "known_error": "In our r²SCAN tests, work functions were 0.2 eV too low on average and up to 0.7 (37 faces of 16 crystals), and five elements' mean surface energies within 21% of measurement; compounds' are untested."}, "notes": ["The surface stress is rough: in our test on one face of a metal, it went from 0.8 to 1.9 N/m with the mesh and the thickness.", "The cut leaves half of one plane on each side, and a face that ends in a whole plane can have very different values.", "The cut breaks 31.5 Pt–Al (2.57 to 2.65 Å), 18.9 Pt–Pt (2.95 Å) and 6.3 Zr–Pt (3.05 Å) bonds per nm², for the two new faces together.", "The slab is bare and stoichiometric. A learned potential (PET-OMat) chose its cut and starting positions, from which r²SCAN relaxed it. A reconstruction may have been missed, and no other thickness was tried.", "The values leave out spin–orbit coupling."], "structure": {"cell": {"a": 4.28, "c": 12.212}, "sites": [["Zr", "2b", 0, 0, 0.25], ["Pt", "2a", 0, 0, 0], ["Pt", "4f", "1/3", "2/3", 0.1324], ["Al", "4f", "1/3", "2/3", 0.578]], "relaxed_in": "r²SCAN", "starting_structure": "a guess, made by putting other elements into another crystal's structure, and relaxing or resizing it with learned potentials", "slab": {"atoms": 24, "thickness_A": 12.2, "surface_cell": {"a": 4.28, "b": 7.41, "gamma": 90.0}}}, "values": {"surface_energy_J_per_m2": 1.78, "work_function_eV": 4.44, "tensile_surface_stress_averaged_over_directions_N_per_m": 2.0, "outer_atoms_move_out_from_slab_middle_A": {"Pt": -0.44}}, "ground_state": {"method": "r²SCAN", "program": "dft", "energy_above_hull_meV_per_atom": 18, "magnetic_order": "none"}, "notes_on_the_results": {"notes": ["Another cut of this face gives 1.91 J/m², as the mean of its two sides."]}, "run_times": {"this_property": ["The learned potential PET-OMat, first guess at the structure, which DFT may not use (12 atoms): 10 s on 4 vCPUs (AMD EPYC).", "The learned potential PET-OMat, screening and relaxations of candidate slabs, 3 runs (at most 112 atoms): from 37 s (1 face) to 2.0 min (13 faces) on 16 vCPUs, summing to 3.4 min.", "r²SCAN relaxation in a fixed cell, 6 runs (cell with vacuum): from 18 s (12 atoms, 81 k-points, 4 steps) to 87 s (60 atoms, 18 k-points, 7 steps) on 16 vCPUs, summing to 4.3 min.", "r²SCAN single point, 8 runs: from 16 s (12 atoms, 1,170 k-points) to 1.9 min (24 atoms, 624 k-points) on 16 vCPUs, summing to 7.2 min.", "r²SCAN single point, 2 runs (12 atoms): 43 s (1,014 k-points) and 44 s (169 k-points, cell with vacuum) on 4 vCPUs (Intel Xeon).", "Together these used 4.1 vCPU-hours.", "These runs were for 6 cuts of its faces together."]}}